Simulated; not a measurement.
{"formula": "BaScS2F", "space_group": "P4/mmm", "property": "electronic permittivity and Born charges", "method": {"name": "HSE06 perturbation theory, with the ions held, on the structure from r²SCAN", "program": "dft", "known_error": "In our tests of HSE06 on 19 crystals without moments, the electronic permittivity was typically 2% from the measured one, and at worst 35% too low."}, "notes": ["The indices and the reflectance, at normal incidence, hold well below the gap and above the vibrations, and the polarisability is by Clausius and Mossotti's relation. A single permittivity is a mean over directions, and the single index and the reflectance follow from the mean electronic permittivity. The principal indices are listed lowest first, and the birefringence is their spread.", "Tensors have x along a and y in the plane of a and b, and a Born tensor is that of the atom at its site's listed position, with a row for each direction of the field.", "The structure's stability wasn't tested in HSE06.", "The remaining notes are on the crystal's structure and ground state.", "The gap in r²SCAN is typically 20 to 30% too narrow, by our tests."], "structure": {"cell": {"a": 5.106, "c": 4.153}, "sites": [["Ba", "1a", 0, 0, 0], ["Sc", "1d", 0.5, 0.5, 0.5], ["S", "2e", 0, 0.5, 0.5], ["F", "1c", 0.5, 0.5, 0]], "relaxed_in": "r²SCAN", "starting_structure": "a calculated one from the Alexandria database"}, "values": {"electronic_permittivity": 5.0, "refractive_index": 2.24, "principal_refractive_indices": [1.998, 2.347, 2.347], "birefringence": 0.35, "reflectance_below_the_gap": 0.146, "electronic_polarisability_Å3_per_formula_unit": 14.8, "electronic_permittivity_tensor": [[5.51, 0, 0], [0, 5.51, 0], [0, 0, 3.99]], "born_charges_e": [{"site": "Ba", "mean": 2.71, "tensor": [[2.58, 0, 0], [0, 2.58, 0], [0, 0, 2.97]]}, {"site": "Sc", "mean": 4.33, "tensor": [[4.95, 0, 0], [0, 4.95, 0], [0, 0, 3.07]]}, {"site": "S", "mean": -2.67, "tensor": [[-3.95, 0, 0], [0, -2.43, 0], [0, 0, -1.63]]}, {"site": "F", "mean": -1.7, "tensor": [[-1.15, 0, 0], [0, -1.15, 0], [0, 0, -2.78]]}]}, "ground_state": {"method": "r²SCAN", "program": "dft", "energy_above_hull_meV_per_atom": 0, "magnetic_order": "none"}, "run_times": {"this_property": ["HSE06 single point (5 atoms, 48 k-points): 4 s on 16 vCPUs (AMD EPYC).", "HSE06 DFPT permittivity and Born charges with their ground state (5 atoms, 48 k-points, further k-points of its own for the field's response): 51 s on 16 vCPUs (Intel Xeon).", "Together these used 15 vCPU-minutes."]}}